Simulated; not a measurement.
{"formula": "Mg3BeAl8O16", "space_group": "P6_3mc", "property": "Raman spectrum", "method": {"name": "harmonic modes at Γ, from force constants, Born charges and Raman tensors by perturbation theory in r²SCAN, with Placzek's formula for a powder's areas at 532 nm and 300 K, off resonance", "program": "The DFT code for the Raman tensors for the vibrations, the Born charges and the permittivity for the crystal's structure, with our own scripts for the modes, their symmetries and their areas", "known_error": "In our tests on 40 insulators, half of 110 measured Raman lines were met within 1.4%, and nine in ten within 7%; the line of largest area was the one that is measured strongest in 8 of 10 crystals (whose spectra we took from memory), and no efficiency was set against a measured one."}, "notes": ["Strongest means of largest area. Widths aren't calculated, and a narrow line may stand taller.", "Only a few kinds of bond are examined in naming a mode's motion, so it may also stretch others.", "Polar modes are given at their transverse frequencies, with only the Raman area that is scattered within about 15 cm⁻¹ of those. Their longitudinal and oblique waves scatter at other frequencies, and are left out of the lines, the total and the shares.", "Stability away from Γ wasn't calculated.", "The remaining notes are on the crystal's structure and ground state.", "The gap in r²SCAN is typically 20 to 30% too narrow, by our tests."], "caution": "The crystal's structure or ground state is in some doubt; see the notes after the results.", "structure": {"cell": {"a": 5.68, "c": 18.323}, "sites": [["Mg", "2a", 0, 0, 0], ["Mg", "2a", 0, 0, 0.2008], ["Mg", "2b", "1/3", "2/3", 0.2665], ["Be", "2b", "1/3", "2/3", 0.0038], ["Al", "2b", "1/3", "2/3", 0.4506], ["Al", "2b", "1/3", "2/3", 0.733], ["Al", "6c", 0.1669, 0.8331, 0.8609], ["Al", "6c", 0.4984, 0.5016, 0.1066], ["O", "2a", 0, 0, 0.3088], ["O", "2b", "1/3", "2/3", 0.1615], ["O", "2b", "1/3", "2/3", 0.5483], ["O", "2b", "1/3", "2/3", 0.9165], ["O", "6c", 0.1618, 0.8382, 0.4175], ["O", "6c", 0.1853, 0.8147, 0.0476], ["O", "6c", 0.1857, 0.8143, 0.6657], ["O", "6c", 0.4807, 0.5193, 0.8003]], "relaxed_in": "r²SCAN", "starting_structure": "a measured one from the Crystallography Open Database"}, "values": {"lines_allowed_by_symmetry": 76, "strongest_line_cm-1": 418, "strongest_line_percent_of_area": 17, "strongest_line_efficiency_1e-9_per_cm_per_sr": 3.3, "total_efficiency_1e-9_per_cm_per_sr": 20, "lines": [{"frequency_cm-1": 91, "symmetry": "E2", "area_percent_of_strongest": 24, "kinetic_energy_and_motion": "O 47%, Al 42%"}, {"frequency_cm-1": 97, "symmetry": "E2", "area_percent_of_strongest": 6, "kinetic_energy_and_motion": "O 44%, Al 39%, Mg 16%"}, {"frequency_cm-1": 151, "symmetry": "E1", "area_percent_of_strongest": 3, "kinetic_energy_and_motion": "Al 47%, O 45%"}, {"frequency_cm-1": 231, "symmetry": "E1", "area_percent_of_strongest": "<1", "kinetic_energy_and_motion": "Mg 37%, O 34%, Al 27%"}, {"frequency_cm-1": 255, "symmetry": "E2", "area_percent_of_strongest": "<1", "kinetic_energy_and_motion": "Al 50%, O 27%, Mg 22%"}, {"frequency_cm-1": 273, "symmetry": "E2", "area_percent_of_strongest": "<1", "kinetic_energy_and_motion": "O 34%, Al 34%, Mg 23%"}, {"frequency_cm-1": 276, "symmetry": "E1", "area_percent_of_strongest": 2, "kinetic_energy_and_motion": "Al 62%, O 23%"}, {"frequency_cm-1": 281, "symmetry": "E2", "area_percent_of_strongest": "<1", "kinetic_energy_and_motion": "Al 38%, O 31%, Mg 30%"}, {"frequency_cm-1": 283, "symmetry": "A1", "area_percent_of_strongest": 12, "kinetic_energy_and_motion": "Mg 47%, O 30%, Al 23%"}, {"frequency_cm-1": 301, "symmetry": "E1", "area_percent_of_strongest": 4, "kinetic_energy_and_motion": "Al 53%, O 35%"}, {"frequency_cm-1": 309, "symmetry": "E2", "area_percent_of_strongest": 6, "kinetic_energy_and_motion": "Mg 44%, Al 35%, O 21%"}, {"frequency_cm-1": 311, "symmetry": "E1", "area_percent_of_strongest": "<1", "kinetic_energy_and_motion": "Mg 46%, Al 28%, O 26%"}, {"frequency_cm-1": 317, "symmetry": "A1", "area_percent_of_strongest": "<1", "kinetic_energy_and_motion": "Mg 67%, Al 19%"}, {"frequency_cm-1": 319, "symmetry": "E1", "area_percent_of_strongest": 1, "kinetic_energy_and_motion": "Mg 49%, O 34%, Al 17%"}, {"frequency_cm-1": 319, "symmetry": "E2", "area_percent_of_strongest": "<1", "kinetic_energy_and_motion": "O 39%, Al 36%, Mg 25%"}, {"frequency_cm-1": 322, "symmetry": "A1", "area_percent_of_strongest": "<1", "kinetic_energy_and_motion": "Mg 65%, O 22%"}, {"frequency_cm-1": 328, "symmetry": "E1", "area_percent_of_strongest": 2, "kinetic_energy_and_motion": "Al 37%, O 36%, Mg 26%"}, {"frequency_cm-1": 346, "symmetry": "E2", "area_percent_of_strongest": "<1", "kinetic_energy_and_motion": "Al 47%, O 28%, Mg 25%"}, {"frequency_cm-1": 352, "symmetry": "A1", "area_percent_of_strongest": 6, "kinetic_energy_and_motion": "O 36%, Mg 36%, Al 27%"}, {"frequency_cm-1": 363, "symmetry": "E2", "area_percent_of_strongest": "<1", "kinetic_energy_and_motion": "O 75%, Al 18%"}, {"frequency_cm-1": 372, "symmetry": "E1", "area_percent_of_strongest": 5, "kinetic_energy_and_motion": "O 85%"}, {"frequency_cm-1": 379, "symmetry": "E2", "area_percent_of_strongest": 3, "kinetic_energy_and_motion": "O 70%, Al 24%"}, {"frequency_cm-1": 379, "symmetry": "A1", "area_percent_of_strongest": 7, "kinetic_energy_and_motion": "Al 42%, O 36%, Mg 21%"}, {"frequency_cm-1": 384, "symmetry": "E1", "area_percent_of_strongest": 2, "kinetic_energy_and_motion": "O 60%, Al 33%"}, {"frequency_cm-1": 407, "symmetry": "E1", "area_percent_of_strongest": 7, "kinetic_energy_and_motion": "Al 72%, O 24%"}, {"frequency_cm-1": 407, "symmetry": "E2", "area_percent_of_strongest": 13, "kinetic_energy_and_motion": "Al 53%, O 46%"}, {"frequency_cm-1": 418, "symmetry": "E1", "area_percent_of_strongest": 100, "kinetic_energy_and_motion": "O 78%, Al 20%"}, {"frequency_cm-1": 420, "symmetry": "E2", "area_percent_of_strongest": 35, "kinetic_energy_and_motion": "O 78%, Al 19%"}, {"frequency_cm-1": 437, "symmetry": "E1", "area_percent_of_strongest": 23, "kinetic_energy_and_motion": "O 78%, Al 17%"}, {"frequency_cm-1": 440, "symmetry": "A1", "area_percent_of_strongest": 7, "kinetic_energy_and_motion": "O 54%, Al 36%"}, {"frequency_cm-1": 440, "symmetry": "E2", "area_percent_of_strongest": 22, "kinetic_energy_and_motion": "O 83%"}, {"frequency_cm-1": 451, "symmetry": "E1", "area_percent_of_strongest": 38, "kinetic_energy_and_motion": "O 76%, Al 20%"}, {"frequency_cm-1": 455, "symmetry": "E2", "area_percent_of_strongest": 7, "kinetic_energy_and_motion": "O 57%, Al 25%, Mg 16%"}, {"frequency_cm-1": 476, "symmetry": "E1", "area_percent_of_strongest": "<1", "kinetic_energy_and_motion": "O 70%, Al 29%"}, {"frequency_cm-1": 486, "symmetry": "E2", "area_percent_of_strongest": "<1", "kinetic_energy_and_motion": "O 52%, Al 44%"}, {"frequency_cm-1": 489, "symmetry": "E1", "area_percent_of_strongest": 5, "kinetic_energy_and_motion": "O 52%, Al 42%"}, {"frequency_cm-1": 489, "symmetry": "E2", "area_percent_of_strongest": "<1", "kinetic_energy_and_motion": "Al 51%, O 46%"}, {"frequency_cm-1": 494, "symmetry": "E2", "area_percent_of_strongest": 2, "kinetic_energy_and_motion": "O 71%, Al 20%"}, {"frequency_cm-1": 496, "symmetry": "A1", "area_percent_of_strongest": 14, "kinetic_energy_and_motion": "O 69%, Al 24%"}, {"frequency_cm-1": 498, "symmetry": "E1", "area_percent_of_strongest": 2, "kinetic_energy_and_motion": "O 50%, Al 39%"}, {"frequency_cm-1": 512, "symmetry": "E1", "area_percent_of_strongest": 7, "kinetic_energy_and_motion": "O 48%, Al 34%"}, {"frequency_cm-1": 514, "symmetry": "E2", "area_percent_of_strongest": 3, "kinetic_energy_and_motion": "Al 41%, O 40%"}, {"frequency_cm-1": 525, "symmetry": "E2", "area_percent_of_strongest": 1, "kinetic_energy_and_motion": "O 53%, Al 45%"}, {"frequency_cm-1": 538, "symmetry": "E1", "area_percent_of_strongest": "<1", "kinetic_energy_and_motion": "O 53%, Al 37%"}, {"frequency_cm-1": 550, "symmetry": "E1", "area_percent_of_strongest": 3, "kinetic_energy_and_motion": "O 58%, Al 25%, Mg 15%"}, {"frequency_cm-1": 552, "symmetry": "E2", "area_percent_of_strongest": "<1", "kinetic_energy_and_motion": "O 67%, Mg 17%, Al 16%"}, {"frequency_cm-1": 555, "symmetry": "A1", "area_percent_of_strongest": 2, "kinetic_energy_and_motion": "O 68%, Al 28%"}, {"frequency_cm-1": 564, "symmetry": "A1", "area_percent_of_strongest": 4, "kinetic_energy_and_motion": "O 61%, Al 27%"}, {"frequency_cm-1": 586, "symmetry": "E2", "area_percent_of_strongest": "<1", "kinetic_energy_and_motion": "O 85%"}, {"frequency_cm-1": 587, "symmetry": "E1", "area_percent_of_strongest": 5, "kinetic_energy_and_motion": "O 76%"}, {"frequency_cm-1": 599, "symmetry": "E1", "area_percent_of_strongest": 3, "kinetic_energy_and_motion": "O 94%"}, {"frequency_cm-1": 605, "symmetry": "E2", "area_percent_of_strongest": "<1", "kinetic_energy_and_motion": "O 64%, Al 27%"}, {"frequency_cm-1": 606, "symmetry": "A1", "area_percent_of_strongest": 5, "kinetic_energy_and_motion": "Al 64%, O 25%"}, {"frequency_cm-1": 610, "symmetry": "E2", "area_percent_of_strongest": 1, "kinetic_energy_and_motion": "O 92%"}, {"frequency_cm-1": 622, "symmetry": "E1", "area_percent_of_strongest": 2, "kinetic_energy_and_motion": "O 61%, Al 28%"}, {"frequency_cm-1": 625, "symmetry": "A1", "area_percent_of_strongest": 5, "kinetic_energy_and_motion": "O 67%, Al 30%"}, {"frequency_cm-1": 635, "symmetry": "A1", "area_percent_of_strongest": 2, "kinetic_energy_and_motion": "Al 59%, O 38%"}, {"frequency_cm-1": 648, "symmetry": "E1", "area_percent_of_strongest": 1, "kinetic_energy_and_motion": "O 80%"}, {"frequency_cm-1": 655, "symmetry": "E2", "area_percent_of_strongest": "<1", "kinetic_energy_and_motion": "O 76%, Al 16%"}, {"frequency_cm-1": 661, "symmetry": "E2", "area_percent_of_strongest": 4, "kinetic_energy_and_motion": "O 85%"}, {"frequency_cm-1": 664, "symmetry": "E1", "area_percent_of_strongest": 6, "kinetic_energy_and_motion": "O 90%"}, {"frequency_cm-1": 671, "symmetry": "E1", "area_percent_of_strongest": 6, "kinetic_energy_and_motion": "O 82%"}, {"frequency_cm-1": 674, "symmetry": "A1", "area_percent_of_strongest": 10, "kinetic_energy_and_motion": "Al 53%, O 45%"}, {"frequency_cm-1": 675, "symmetry": "E2", "area_percent_of_strongest": 7, "kinetic_energy_and_motion": "O 82%"}, {"frequency_cm-1": 693, "symmetry": "A1", "area_percent_of_strongest": 3, "kinetic_energy_and_motion": "O 72%, Al 25%"}, {"frequency_cm-1": 710, "symmetry": "E1", "area_percent_of_strongest": 10, "kinetic_energy_and_motion": "O 77%, Al 22%"}, {"frequency_cm-1": 710, "symmetry": "E2", "area_percent_of_strongest": 30, "kinetic_energy_and_motion": "O 78%, Al 22%"}, {"frequency_cm-1": 717, "symmetry": "A1", "area_percent_of_strongest": 25, "kinetic_energy_and_motion": "O 75%, Al 20%"}, {"frequency_cm-1": 749, "symmetry": "E2", "area_percent_of_strongest": 2, "kinetic_energy_and_motion": "Be 52%, O 28%, Al 20%; stretches Be–O"}, {"frequency_cm-1": 750, "symmetry": "E1", "area_percent_of_strongest": 3, "kinetic_energy_and_motion": "Be 51%, O 29%, Al 20%; stretches Be–O"}, {"frequency_cm-1": 757, "symmetry": "A1", "area_percent_of_strongest": 4, "kinetic_energy_and_motion": "O 90%"}, {"frequency_cm-1": 766, "symmetry": "A1", "area_percent_of_strongest": 48, "kinetic_energy_and_motion": "O 96%"}, {"frequency_cm-1": 775, "symmetry": "A1", "area_percent_of_strongest": "<1", "kinetic_energy_and_motion": "O 96%"}, {"frequency_cm-1": 817, "symmetry": "A1", "area_percent_of_strongest": 16, "kinetic_energy_and_motion": "O 74%, Al 20%"}, {"frequency_cm-1": 835, "symmetry": "A1", "area_percent_of_strongest": 2, "kinetic_energy_and_motion": "O 59%, Al 39%"}, {"frequency_cm-1": 953, "symmetry": "A1", "area_percent_of_strongest": 14, "kinetic_energy_and_motion": "Be 64%, O 29%; stretches Be–O"}], "optical_modes_by_where_symmetry_allows_them": {"Raman": "28E2", "Raman and infrared": "21A1 + 27E1", "neither Raman nor infrared": "6A2 + 22B1 + 6B2"}, "mean_electronic_permittivity": 2.92}, "ground_state": {"method": "r²SCAN", "program": "dft", "energy_above_hull_meV_per_atom": 0, "magnetic_order": "none"}, "notes_on_the_results": {"notes": ["A spectrum might not resolve the strongest and the line at 420.0 cm⁻¹. As one line, they would have an efficiency of 4.44 × 10⁻⁹ per cm and steradian, but only vibrations that symmetry makes equal count as one line here.", "For the three strongest lines, the sites with at least 15% of the kinetic energy are: O5 (32%) and O8 (16%) in the E1 line at 418 cm⁻¹; O6 (52%) and O2 (23%) in the A1 line at 766 cm⁻¹; O7 (29%) and O5 (22%) in the E1 line at 451 cm⁻¹. An element's sites are numbered in the structure's order.", "The structure was relaxed with older ones. The vibrations, the Born charges and the permittivity have the older ones too.", "The remaining notes are on the crystal's structure and ground state.", "Learned potentials relaxed some other structures of this formula and put them higher, and DFT didn't calculate them, so one may still be lower."]}, "run_times": {"this_property": ["r²SCAN DFPT Γ-point phonons, permittivity and Born charges with their ground state (56 atoms, 32 k-points, further k-points of its own for the field's response): 8.3 min on 16 vCPUs (Intel Xeon).", "r²SCAN DFPT Raman tensors and χ⁽²⁾ with their ground state (56 atoms, 9 k-points, further k-points of its own for the field's response): 9.8 min on 16 vCPUs (Intel Xeon).", "Together these used 4.8 vCPU-hours."]}}